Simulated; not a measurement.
{"formula": "CsMnHP3O10", "space_group": "C2", "property": "band gap", "method": {"name": "HSE06, without phonons or spin–orbit coupling", "program": "dft", "known_error": "In our tests on 44 magnetic insulators of 3d metals, HSE06 missed the measured gap, mostly an edge of absorption, by 0.7 eV on average, and was usually too wide."}, "notes": ["Whether the gap is direct is judged in the zone of the magnetic cell, which is twice as large as the crystal's primitive cell and folds its bands.", "Excitations within a partly filled d shell can absorb light far below this gap.", "The remaining notes are on the crystal's structure and ground state.", "r²SCAN+U can choose the wrong magnetic order, or give one to a crystal that really has none."], "structure": {"cell": {"a": 8.998, "b": 8.678, "c": 6.55, "beta": 113.43}, "sites": [["Cs", "2a", 0, 0, 0], ["Mn", "2b", 0, 0.6671, 0.5], ["H", "2b", 0, 0.2516, 0.5], ["P", "2a", 0, 0.5675, 0], ["P", "4c", 0.177, 0.3836, 0.3931], ["O", "4c", 0.0532, 0.2563, 0.359], ["O", "4c", 0.0653, 0.6553, 0.8584], ["O", "4c", 0.1414, 0.4526, 0.1493], ["O", "4c", 0.1492, 0.8314, 0.5204], ["O", "4c", 0.1634, 0.5139, 0.5408]], "relaxed_in": "r²SCAN+U (U = 1.7 eV on Mn)", "starting_structure": "a measured one from the Crystallography Open Database"}, "values": {"band_gap_eV": 2.85, "gap_type": "indirect", "least_direct_gap_eV": 3.21, "sizes_of_the_largest_moments_within_atomic_spheres_μB": {"Mn": 3.35}}, "ground_state": {"method": "r²SCAN+U", "program": "dft", "energy_above_hull_meV_per_atom": 0, "band_gap_eV": 1.21, "magnetic_order": "antiferromagnetic"}, "run_times": {"this_property": ["HSE06 single point with band energies (32 atoms, 18 k-points, bands at 4 k-points, spin-polarised): 1.8 min on 16 vCPUs (AMD EPYC)."]}}